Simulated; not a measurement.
{"formula": "Rb3U2TiS6", "space_group": "C2/m", "property": "magnetic ground state among collinear orders", "method": {"name": "r²SCAN+rVV10", "program": "dft", "known_error": "On compounds of Ce, Yb and the actinides in our tests, it told rightly whether a magnet has a net moment or is an antiferromagnet in 29 of 41, and gave moments to 30 of 43 that have no magnetic order. Its competing phases and elements may have used any of our builds. Put on one zero, their energies agreed within 0.13 meV per atom in nine of ten, but about one magnetic run in fifty ended in another state."}, "notes": ["The moments are spins alone, and a site's is that within a sphere whose radius is about 0.4 of its atom's shortest bond.", "A label such as S1 counts that element's sites, in the structure's order.", "The values with spin–orbit coupling rest on a further run, with no atom moved and the spins started along c. All the others leave it out. A small change in an actinide's spin doesn't show that the coupling matters little.", "The polarisation is averaged over about 0.1 eV.", "A partly filled 5f shell has several states in r²SCAN, and a calculation can end in one that is up to 0.1 eV per atom above the lowest, with another gap and another ranking of the magnetic orders.", "The moments on uranium are the spins alone, without the orbital moment, which opposes the spin and is usually as large or larger. The real moments on uranium, and their order, may be quite different, or they may vanish.", "Without a U, r²SCAN+rVV10 can turn an insulating sulfide or selenide with moments into a metal, as r²SCAN did GaV₄S₈ in our tests, though most such metals had no gap in HSE06 either.", "r²SCAN+rVV10 can give a metal moments that are too large, or that the real one lacks, and can choose the wrong order."], "caution": "Some of these results are doubtful; see the notes after them.", "values": {"magnetic_order": "ferromagnetic", "kind_of_order_is_decided_in_this_method": false, "net_moment_μB_per_formula_unit": 7.0, "magnetisation_T": 0.26, "site_moments_μB": {"U": 2.33, "Ti": 1.24, "S1": -0.04, "S2": -0.04}, "spin_polarisation_at_fermi_level_percent": 100, "whole_band_gap_of_the_insulating_spin_eV": 3.02, "with_spin_orbit": {"sizes_of_spin_moments_μB": {"U": 2.18, "Ti": 1.27}, "net_spin_moment_μB_per_formula_unit": 6.77}, "without_it_on_the_same_k_points": {"sizes_of_spin_moments_μB": {"U": 2.33, "Ti": 1.25}, "net_spin_moment_μB_per_formula_unit": 7.0}, "list_of_orders": [{"order": "parallel spins", "energy_meV_per_magnetic_atom": 0}, {"order": "spins opposed in none of the U–U pairs at 3.97 Å and all of the Ti–U pairs at 7.96 Å", "energy_meV_per_magnetic_atom": 0.2}, {"order": "spins opposed in 1/3 of the U–U pairs at 3.97 Å and none of the Ti–U pairs at 7.96 Å", "energy_meV_per_magnetic_atom": 31}, {"order": "spins opposed in all of the U–U pairs at 3.97 Å and half of the Ti–U pairs at 7.96 Å", "energy_meV_per_magnetic_atom": 90}]}, "structure": {"cell": {"a": 6.883, "b": 11.926, "c": 7.966, "beta": 106.78}, "sites": [["Rb", "2a", 0, 0, 0], ["Rb", "4g", 0, 0.3323, 0], ["U", "4h", 0, 0.1665, 0.5], ["Ti", "2d", 0, 0.5, 0.5], ["S", "4i", 0.246, 0, 0.6921], ["S", "8j", 0.2228, 0.341, 0.6914]], "relaxed_in": "r²SCAN+rVV10", "starting_structure": "a calculated one from the Alexandria database"}, "ground_state": {"method": "r²SCAN+rVV10", "program": "dft", "energy_above_hull_meV_per_atom": 31}, "notes_on_the_results": {"notes": ["By their coarse meshes of k-points, the list's energies can be several meV off.", "The magnetic order is undecided, since the lowest states are too close to rank with confidence. One of them has opposed spins and no net moment, and the values are for another.", "This is the lowest state found from 13 collinear starts. The list's distances and energies, per U or Ti atom, are from rougher runs with fewer k-points, on the structure relaxed from parallel spins. With the full k-points, and relaxed only where that promised a gain, the best other state lies 0.5 meV per U or Ti atom higher. The list leaves out further states, from +36 up.", "It is a half-metal, with its gap in the minority spin. r²SCAN puts the filled 5f levels of uranium too high and the empty ones too low, which can close a gap, and then makes its magnetic order and spin polarisation unreliable."]}}